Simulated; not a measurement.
{"formula": "La3NiCu3", "space_group": "Imm2", "property": "optical response and colour of a metal", "method": {"name": "r²SCAN", "program": "dft", "known_error": "In our tests on 21 metals, its reflectance near 633 nm missed the measured one by 4 percentage points in the median, but by 19 to 28 in copper, TiN and AuAl₂, and in an earlier test by 38 in VN."}, "notes": ["The spectrum is that of independent particles, without local fields or spin–orbit coupling. The free electrons' damping isn't calculated, but taken as 0.1 eV. The transitions between bands are smeared by 0.1 eV, and their lifetimes, which would smooth peaks and dips, are left out.", "A reflectance is a flat surface's at normal incidence, and the colour is that of its mirror reflection in daylight. They and ε are means over polarisations. The film is free-standing and has that mean ε, and the sunlight is AM1.5G. The sphere is far smaller than the wavelength, and a value for a range is a mean over photon energy.", "r²SCAN puts the filled d bands of Cu too high, so any transitions from them begin too low, in a true metal by some tenths of an eV. r²SCAN misplaces the f levels of La, so the transitions from or to them are unreliable.", "The lowest plasmon is taken as the first energy at which ε₁ rises through zero with an ε₂ under 2, or under 5 if that zero is sharp. The strongest peak of energy loss can lie far higher. Over 8 eV ε₁ often grazes zero, so the plasmon can be many eV wide, and another zero could have counted. Its energy hasn't been tested against measurement."], "structure": {"cell": {"a": 3.902, "b": 4.398, "c": 18.711}, "sites": [["La", "2a", 0, 0, 0], ["La", "2a", 0, 0, 0.3549], ["La", "2b", 0, 0.5, 0.1706], ["Ni", "2b", 0, 0.5, 0.6063], ["Cu", "2a", 0, 0, 0.5406], ["Cu", "2a", 0, 0, 0.8067], ["Cu", "2b", 0, 0.5, 0.7354]], "relaxed_in": "r²SCAN", "starting_structure": "a guess, made by putting other elements into a known structure and scaling its cell"}, "values": {"unscreened_plasma_energy_of_free_electrons_eV": 3.35, "least_unscreened_plasma_energy_over_polarisations_eV": 2.83, "polarisation_of_plasmon_and_onset": "along b", "lowest_plasmon_eV": 11.58, "interband_onset_eV": null, "reflectance_percent": {"450 nm": 51, "550 nm": 58, "633 nm": 61, "650 nm": 62}, "permittivity_at_633_nm": {"ε1": -7.5, "ε2": 17}, "interband_ε2": {"0.5 eV": 83, "0.75 eV": 62, "1 eV": 42, "1.25 eV": 30, "1.5 eV": 24, "2 eV": 16, "3 eV": 9.9, "5 eV": 5.2}, "plasmonic_quality_−ε1/ε2_at_633_nm": 0.44, "colour_CIELAB": {"L*": 81, "a*": 1, "b*": 6, "C*": 6}, "sunlight_absorbed_by_an_opaque_piece_percent": 37, "daylight_through_a_10_nm_film_percent": 30, "width_of_hyperbolic_range_eV": 0.0, "absorption_of_a_small_sphere_in_water_um2_per_um3": {"400 to 700 nm": 22, "700 to 1350 nm": 5.0}, "mean_interband_ε2_from_800_to_2500_nm": 45}, "ground_state": {"method": "r²SCAN", "program": "dft", "energy_above_hull_meV_per_atom": 16, "magnetic_order": "none"}, "notes_on_the_results": {"notes": ["The free electrons' plasma energy is 3.35 eV (3.4 along a, 3.8 along b and 2.8 along c). The plasmon is given for light polarised along b, where the crystal conducts best. With the transitions between bands, the lowest plasmon lies at 11.58 eV, where that polarisation's ε₁ rises through zero and ε₂, with the free electrons' part, is 0.74.", "For light polarised along b, the ε₂ of the transitions between bands is already over 1 at 0.3 eV, the lowest energy that is looked at, so no onset is given. A clear window, in which it stays under 1 just above the plasmon, is looked for only where the plasmon lies under 5 eV.", "At 633 nm, depending on the polarisation, it reflects 59% along a, 63% along b and 63% along c, a contrast of 4 points.", "The absorption of a small sphere of it in water has no strong, clear peak between 0.5 and 5 eV, but rises to 97 μm² per μm³ by 5 eV. The sphere's plasmon needs ε₁ near −3.5 and a small ε₂.", "From 0.59 eV to 0.77 eV, ε₁ is negative for one polarisation and positive for another, and that is the widest of several such stretches. But to count as hyperbolic it has to be larger in size than ε₂ in both, and no such range is 0.05 eV wide. Within that stretch it comes nearest at 0.68 eV, where ε is 1.8 + 59i along a, −38 + 69i along b and −11 + 82i along c."]}, "run_times": {"this_property": ["r²SCAN single point with independent-particle optics (7 atoms, 400 k-points, 142 bands, k·p interpolation between the k-points): 3.8 min on 4 vCPUs (Intel Xeon)."]}}